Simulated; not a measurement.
{"formula": "CrNiP", "space_group": "Pnma", "property": "electric field gradients and quadrupole couplings", "method": {"name": "r²SCAN", "program": "our DFT code", "known_error": "In our tests on 74 crystals, none a known magnet or with a U, 83 quadrupole couplings lay typically 10% from the measured ones, but small ones can be far off, and in four salts with nearly degenerate d orbitals Fe's Mössbauer splittings were mostly 1.6 to 3 times too large."}, "notes": ["The gradients are for atoms at rest. Vzz is the tensor's principal value of largest size. A coupling is the size of eQVzz/h, for the isotope's tabulated quadrupole moment Q (Stone, IAEA, INDC(NDS)-0833, 2021).", "The gradient at Ni is less sure than the known error says. In our repeats of gradients over 0.3 × 10²¹ V/m² that passed our other checks, our DFT code's and VASP's sizes differed by over a quarter at 17 of 48 sites of Ni and 12 of 44 of Ir, against 4% of all others.", "The gradients are those of the magnetic state, whose order, uneven filling of the orbitals or slight distortion can give a site a gradient or an asymmetry that the structure's symmetry forbids. Where it makes a site's atoms differ, the largest is given. An NQR line leaves out the hyperfine field of that order, which would split it.", "The remaining notes are on the crystal's structure and ground state.", "r²SCAN can give a metal moments that are too large, or that the real one lacks, and can choose the wrong order.", "r²SCAN's large moments on Cr made several metals' volumes over 5% too large in our tests."], "caution": "Some of these results are doubtful; see the notes after them.", "values": {"sites": {"Cr": {"Vzz_1e21_V_per_m2": -1.14, "asymmetry": 0.14, "Vzz_axis": "at 47° to its shortest bond (to P)", "isotope": "53Cr", "quadrupole_coupling_size_MHz": 4.13, "highest_NQR_line_MHz": 2.07}, "Ni": {"Vzz_1e21_V_per_m2": 0.81, "asymmetry": 0.06, "isotope": "61Ni", "quadrupole_coupling_size_MHz": 3.19, "highest_NQR_line_MHz": 1.59}, "P": {"Vzz_1e21_V_per_m2": 1.18, "asymmetry": 0.3}}}, "structure": {"cell": {"a": 5.942, "b": 3.518, "c": 6.795}, "sites": [["Cr", "4c", 0.0319, 0.25, 0.1711], ["Ni", "4c", 0.138, 0.25, 0.5629], ["P", "4c", 0.2581, 0.25, 0.873]], "relaxed_in": "r²SCAN", "starting_structure": "a calculated one from the Materials Project"}, "ground_state": {"method": "r²SCAN", "program": "our DFT code", "energy_above_hull_meV_per_atom": 0, "magnetic_order": "ferromagnetic"}, "notes_on_the_results": {"notes": ["By Löwdin's projections, Cr's d orbitals hold 5.15 electrons, and dxy + dx²−y² − (dxz + dyz)/2 − dz² is −0.05, with z along the axis of Vzz. These counts move charge from anions to cations, so they compare only between sites with like neighbours, and to about 0.03 electron. A positive imbalance makes Vzz more positive, but uneven p orbitals, which aren't counted, often outweigh it.", "At Ni and P, a coarser mesh of k-points may change the gradient by up to a quarter, or by 0.04 × 10²¹ V/m² where it is small."]}, "run_times": {"this_property": ["Our DFT code, r²SCAN single point with electric field gradients, 2 runs (12 atoms, spin-polarised): 49 s (600 k-points) and 82 s (1,296 k-points) on 16 vCPUs (Intel Xeon).", "Our DFT code, r²SCAN single point (12 atoms, 600 k-points, spin-polarised): 72 s on 16 vCPUs (Intel Xeon).", "Together these used 54 vCPU-minutes."]}}